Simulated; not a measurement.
{"formula": "Ca6Ag3Zn", "space_group": "P2_1/m", "property": "relaxed structure and formation energy", "method": {"name": "r²SCAN", "program": "dft", "known_error": "On alloys and other crystals with few anions or none in our tests, it missed measured formation enthalpies by 0.05 eV per atom and volumes by 1.5% on average. Its competing phases and elements may have used any of our builds. Put on one zero, their energies agreed within 0.13 meV per atom in nine of ten, but about one magnetic run in fifty ended in another state."}, "notes": ["A learned potential took the relaxation's first steps, and DFT finished it. No distortion of lower symmetry was looked for, except any that an order of spins or orbitals brings, so the crystal may be unstable against one.", "The hull is built from a list of measured and predicted phases of these elements, in the same method. Most of those were relaxed by a learned potential and then loosely by DFT, which in a few left the potential's cell as it was.", "In our tests the cohesive energies of 22 transition metals missed by 0.4 eV per atom on average, and a compound carries its elements' errors in proportion.", "The states at the Fermi level are averaged over about 0.1 eV.", "A label such as Ca1 counts that element's sites, in the structure's order.", "The formation energy is relative to fcc Ca, fcc Ag and hcp Zn.", "Our list of phases has no other structure of this formula, so none was compared."], "values": {"formation_energy_eV_per_atom": -0.183, "energy_above_hull_meV_per_atom": 72, "cohesive_energy_eV_per_atom": 2.44, "band_gap_eV": 0.0, "states_at_fermi_level_per_eV_per_atom": 0.67, "unenhanced_sommerfeld_coefficient_mJ_per_K2_per_mol_of_atoms": 1.57, "density_g_per_cm3": 3.43, "volume_Å3_per_atom": 30.47, "magnetic_order": "none", "dimensions_of_bonding": 3, "is_polar": false, "nearest_neighbours_Å": {"Ag–Ag": 2.85, "Ag–Zn": 2.87, "Ca–Ag": 3.0}, "neighbours": {"Ca1": "4 Ag (1 at 3.00, 2 at 3.14 and 1 at 3.87 Å) and 5 Ca (2 at 3.68, 1 at 3.89 and 2 at 3.95 Å)", "Ca2": "4 Ag (2 at 3.20, 1 at 3.21 and 1 at 3.58 Å) and 3 Ca at 3.86 Å", "Ca3": "2 Ag at 3.04 Å, 2 Zn at 3.12 Å and 5 Ca (1 at 3.68, 2 at 3.81 and 2 at 3.94 Å)", "Ca4": "5 Ag (2 at 3.05, 1 at 3.26 and 2 at 3.31 Å), 2 Zn at 3.14 Å and 3 Ca (1 at 3.56 and 2 at 3.86 Å)", "Ca5": "4 Ag (2 at 3.08, 1 at 3.28 and 1 at 3.40 Å), 1 Zn at 3.26 Å and 5 Ca (1 at 3.89, 2 at 3.94 and 2 at 3.99 Å)", "Ca6": "3 Ag (2 at 3.03 and 1 at 3.11 Å), 2 Zn at 3.05 Å and 7 Ca at 3.56 to 3.86 Å", "Ag1": "1 Zn at 2.87 Å and 8 Ca (7 at 3.03 to 3.31 and 1 at 3.87 Å)", "Ag2": "2 Ag at 2.85 Å and 7 Ca at 3.05 to 3.58 Å", "Ag3": "7 Ca at 3.00 to 3.28 Å", "Zn": "1 Ag at 2.87 Å and 7 Ca at 3.05 to 3.26 Å"}, "lowest_mixture_of_other_formulas": [{"formula": "Ca5Ag3", "space_group": "I4/mcm", "share_of_atoms": 0.571, "formation_energy_eV_per_atom": -0.257, "structure_is_from": "the Materials Project"}, {"formula": "Ca5Ag2Zn", "space_group": "I4/mcm", "share_of_atoms": 0.343, "formation_energy_eV_per_atom": -0.237, "structure_is_from": "Alexandria"}, {"formula": "CaZn2", "space_group": "Imma", "share_of_atoms": 0.086, "formation_energy_eV_per_atom": -0.318, "structure_is_from": "the Materials Project"}], "energy_above_that_mixture_meV_per_atom": 72}, "structure": {"cell": {"a": 11.284, "b": 4.284, "c": 13.521, "beta": 111.19}, "sites": [["Ca", "2e", 0.0189, 0.25, 0.3841], ["Ca", "2e", 0.0737, 0.25, 0.9043], ["Ca", "2e", 0.3998, 0.25, 0.5733], ["Ca", "2e", 0.6586, 0.25, 0.9], ["Ca", "2e", 0.6608, 0.25, 0.2053], ["Ca", "2e", 0.7491, 0.25, 0.6738], ["Ag", "2e", 0.1518, 0.25, 0.1574], ["Ag", "2e", 0.411, 0.25, 0.9698], ["Ag", "2e", 0.8035, 0.25, 0.4641], ["Zn", "2e", 0.4181, 0.25, 0.282]], "relaxed_in": "r²SCAN", "before_relaxation": {"source": "a calculated one from the Alexandria database", "space_group": "P2_1/m", "cell": {"a": 11.319, "b": 4.282, "c": 13.642, "beta": 111.39}, "sites": [["Ca", "2e", 0.0181, 0.25, 0.3822], ["Ca", "2e", 0.0791, 0.25, 0.9028], ["Ca", "2e", 0.4008, 0.25, 0.5703], ["Ca", "2e", 0.6566, 0.25, 0.8983], ["Ca", "2e", 0.6596, 0.25, 0.2069], ["Ca", "2e", 0.7504, 0.25, 0.6733], ["Ag", "2e", 0.1481, 0.25, 0.155], ["Ag", "2e", 0.4074, 0.25, 0.9676], ["Ag", "2e", 0.8045, 0.25, 0.4642], ["Zn", "2e", 0.4188, 0.25, 0.2846]]}}, "notes_on_the_results": {"notes": ["No lower state came from starting with parallel or opposed spins."]}, "run_times": {"relaxation_and_ground_state": ["The learned potential PET-MAD, first guess at the structure, which DFT may not use (20 atoms): 18 s on 4 vCPUs (AMD EPYC).", "r²SCAN single point (20 atoms, 18 k-points, spin-polarised): 4.0 min on 4 vCPUs (Intel Xeon).", "r²SCAN single point, 14 runs (20 atoms): from 14 s (60 k-points, light settings) to 3.3 min (60 k-points, spin-polarised, light settings) on 16 vCPUs, summing to 18 min.", "r²SCAN relaxation, 2 runs (20 atoms): 38 s (70 k-points, 4 steps) and 57 s (144 k-points, 5 steps) on 16 vCPUs (Intel Xeon).", "r²SCAN single point with band energies (20 atoms, 72 k-points, bands at 140 k-points): 52 s on 16 vCPUs (Intel Xeon).", "Together these used 5.8 vCPU-hours."]}}